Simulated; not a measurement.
{"formula": "K3Y2USe6", "space_group": "C2/m", "property": "orbital make-up of the electronic states", "method": {"name": "r²SCAN+rVV10, with Löwdin's projections of the states", "program": "our DFT code", "known_error": "In our tests on 61 crystals, our DFT code and VASP agreed within 0.05 eV on a centre and 1 point on a share nine times in ten, but another choice of orbitals often changes a share by 10 to 60% of itself, and typically moves a centre by 0.1 eV, or by 0.3 for an early metal's d and 0.7 for a metal's p."}, "notes": ["Our DFT code projects the states on free atoms' orbitals, made orthogonal by Löwdin's method, and our own script averages over energy, so counts and shares are approximate.", "A shell's centre is the mean energy of the middle 80% of its filled states, over all its element's atoms, and its marks are the means around their 10% and 90% points. Its count includes its share of the bonds, so a formally empty shell has one too.", "Energies are from the valence-band top, and states are counted down to −12 eV, or −17 for K 3p, Y 4d, U 6d and Se 4p. A shell may have gaps between its marks, so its centre is a mean and needn't be a level. Weight in a distant band can pull a mark far out, and the centre too.", "In reality the 5f states of U are much changed by spin–orbit coupling and by correlation, which are left out, so their figures are only a rough guide.", "The shares of the highest filled and the lowest empty state are means over any states that are degenerate with them. Those within 0.3 eV can differ, since a flatter band nearby can outweigh that state.", "The rest of the states lies in shells that aren't named, such as most elements' outer s, or in no orbital, as between the atoms. Most metals' empty p shells aren't projected on, so their neighbours' counts and shares take in part of that weight.", "The d shells of Y and U are wide enough to take in part of the neighbours' states, so their weight in the filled states can be too high.", "These states are calculated without spin–orbit coupling, which would split Se 4p.", "The remaining notes are on the crystal's structure and ground state.", "A partly filled 5f shell has several states in r²SCAN, and a calculation can end in one that is up to 0.1 eV per atom above the lowest, with another gap and another ranking of the magnetic orders.", "The ground state's moments on uranium are the spins alone, without the orbital moments that spin–orbit coupling brings. The real moments on uranium, and their order, may be quite different, or they may vanish.", "r²SCAN puts the filled 5f levels of uranium too high and the empty ones too low, so the real gap may be much wider than r²SCAN's.", "The ground state's two gaps alone don't show whether spin–orbit coupling has inverted the bands.", "With spin–orbit coupling a gap in r²SCAN+rVV10 is usually too narrow, unless the bands are inverted, so it needn't be nearer the real one than the gap without.", "r²SCAN+rVV10 can choose the wrong magnetic order, or give one to a crystal that really has none."], "caution": "The crystal's structure or ground state is in some doubt; see the notes after the results.", "values": {"filled_shells": {"K 3p": {"electrons_per_atom": 6.0, "centre_eV": -15.05, "lower_mark_eV": -15.2, "upper_mark_eV": -14.8}, "Y 4d": {"electrons_per_atom": 1.7, "centre_eV": null, "lower_mark_eV": null, "upper_mark_eV": -3.0}, "U 6d": {"electrons_per_atom": 1.9, "centre_eV": null, "lower_mark_eV": null, "upper_mark_eV": -3.2}, "U 5f": {"electrons_per_atom": 3.2, "centre_eV": -0.19, "lower_mark_eV": -2.0, "upper_mark_eV": 0.0}, "Se 4p": {"electrons_per_atom": 4.9, "centre_eV": -3.46, "lower_mark_eV": -4.5, "upper_mark_eV": -2.6}}, "shares_within_0.3_eV_of_the_valence_band_top_percent": {"U 5f": 93, "Y 4d": 3, "Se 4p": 3, "the rest": 1}, "shares_within_0.3_eV_of_the_conduction_band_bottom_percent": {"Y 4d": 49, "U 6d": 25, "Se 4p": 8, "U 5f": 3, "the rest": 15}, "shares_of_the_highest_filled_state_percent": {"U 5f": 93, "Se 4p": 6}, "shares_of_the_lowest_empty_state_percent": {"Y 4d": 50, "U 6d": 28, "Se 4p": 7, "the rest": 15}, "other_spins_edge_below_the_valence_band_top_eV": 2.09, "other_spins_edge_above_the_conduction_band_bottom_eV": 0.16, "top_and_bottom_have_opposite_spins": false}, "structure": {"cell": {"a": 7.319, "b": 12.677, "c": 7.945, "beta": 107.89}, "sites": [["K", "2a", 0, 0, 0], ["K", "4g", 0, 0.3346, 0], ["Y", "4h", 0, 0.1668, 0.5], ["U", "2d", 0, 0.5, 0.5], ["Se", "4i", 0.2294, 0, 0.7097], ["Se", "8j", 0.2403, 0.3298, 0.71]], "relaxed_in": "r²SCAN+rVV10", "starting_structure": "a calculated one from the Alexandria database"}, "ground_state": {"method": "r²SCAN+rVV10", "program": "our DFT code", "energy_above_hull_meV_per_atom": 4, "magnetic_order": "ferromagnetic", "kind_of_order_is_decided_in_this_method": false}, "notes_on_the_results": {"notes": ["Part of Y 4d lies far down, among the s bands, which pull its lower mark down to −12.0 eV, and can pull its centre too, which comes out at −4.39 eV, so neither is given as a value.", "Part of U 6d lies far down, among the s bands, which pull its lower mark down to −13.5 eV, and can pull its centre too, which comes out at −5.05 eV, so neither is given as a value.", "The highest energy at which K 3p holds most of the states is −14.92 eV, and the next band begins 0.80 eV above that.", "The remaining notes are on the crystal's structure and ground state.", "The magnetic order is undecided, since the lowest states are too close to rank with confidence.", "The gap depends on the order: in r²SCAN+rVV10 and on the same k-points, another state, with opposed spins and no net moment, has a gap that is 0.10 eV wider."]}, "run_times": {"this_property": ["Our DFT code, r²SCAN+rVV10 single point with density of states (12 atoms, 100 k-points, 648-point k-mesh for the density of states, spin-polarised): 2.3 min on 16 vCPUs (Intel Xeon)."]}}